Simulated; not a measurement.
{"formula": "Sr2Ni2Ir", "space_group": "C2/c", "property": "plasma frequency and Fermi velocity", "method": {"name": "r²SCAN", "program": "The DFT code and BoltzTraP2 26.3.1", "known_error": "In our tests on 28 metals, its plasma frequencies missed the measured ones by 13% in the median and were mostly too high, most of all in the magnets Fe and FeSn, at 1.7 and 2.6 times the measured."}, "notes": ["BoltzTraP2 interpolated the bands from 723 irreducible k-points. The sums over the Fermi surface are at 300 K, without spin–orbit coupling. The plasma frequency is Drude's, unscreened. All electrons are taken to have one mean free path λ, which isn't calculated. Correlations that make electrons heavier are left out."], "structure": {"cell": {"a": 9.57, "b": 5.717, "c": 8.149, "beta": 100.42}, "sites": [["Sr", "8f", 0.1552, 0.1038, 0.158], ["Ni", "8f", 0.1037, 0.392, 0.502], ["Ir", "4e", 0, 0.5892, 0.25]], "relaxed_in": "r²SCAN", "starting_structure": "a calculated one from the Alexandria database"}, "values": {"plasma_frequency_eV": 2.67, "rms_fermi_velocity_1e5_m_per_s": 3.4, "resistivity_times_mean_free_path_1e-16_ohm_m2": 25.1, "lowest_plasma_frequency_eV": 2.22, "highest_plasma_frequency_eV": 3.23, "resistivity_times_mean_free_path_along_best_axis_1e-16_ohm_m2": 18.8, "resistivity_times_mean_free_path_along_worst_axis_1e-16_ohm_m2": 35.9}, "ground_state": {"method": "r²SCAN", "program": "dft", "energy_above_hull_meV_per_atom": 68, "magnetic_order": "none"}, "notes_on_the_results": {"notes": ["The plasma frequency is 3.23 eV at 7° from a, 2.46 at 7° from the normal to the ab plane and 2.22 along b, with a root mean square of 2.67. On their own k-mesh, these sums have 0.52 states per eV and atom at the Fermi level.", "The resistivity times λ is 18.8 × 10⁻¹⁶ Ω m² at 17° from a, 26.0 at 17° from the normal to the ab plane and 35.9 along b, with a harmonic mean of 25.1.", "The remaining notes are on the crystal's structure and ground state.", "Another structure of this formula, one from Alexandria in space group Immm, lies 22 meV per atom below the crystal."]}, "run_times": {"this_property": ["r²SCAN single point with band energies, 5 runs (10 atoms, 196 k-points): from 11 s (bands at 113 k-points) to 23 s (bands at 723 k-points) on 16 vCPUs (AMD EPYC), summing to 76 s.", "BoltzTraP2, band interpolation and Boltzmann transport, 3 runs (10 atoms, 6 bands): from 3 s (113 irreducible k-points) to 4 s (723 irreducible k-points) on 4 vCPUs (Intel Xeon), summing to 10 s.", "Together these used 21 vCPU-minutes."]}}